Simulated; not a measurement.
{"formula": "Ba2ZnSbP", "space_group": "P2_1/m", "property": "surface energy and band edges", "of": {"face": "(0 0 1)", "termination": "Ba, with Sb at 0.88 Å beneath it as cut"}, "method": {"name": "r²SCAN+rVV10 on a slab, with HSE06 for the band edges that are marked so", "program": "dft", "known_error": "In our tests on ten faces, ionisation energies were on average 0.4 eV off in HSE06 and 0.8 in r²SCAN, and up to 1.1 and 1.7 too low (MgO), and seven faces' affinities 0.3 and 0.4 eV off on average, and up to 0.9 and 1.2; the surface energy is untested."}, "notes": ["The cut breaks 11.3 Ba–Sb (3.66 Å) bonds per nm², for the two new faces together.", "The slab is bare and stoichiometric. A learned potential (PET-OMat) chose its cut and starting positions, from which r²SCAN+rVV10 relaxed it, with its middle held. A reconstruction may have been missed.", "The values leave out spin–orbit coupling.", "The remaining notes are on the crystal's structure and ground state.", "Without spin–orbit coupling, a narrow gap in r²SCAN+rVV10 of a compound of Sb, Te, Hg or Tl can be too wide as well as too narrow."], "structure": {"cell": {"a": 7.73, "b": 4.583, "c": 9.902, "beta": 106.8}, "sites": [["Ba", "2e", 0.1944, 0.25, 0.396], ["Ba", "2e", 0.2333, 0.25, 0.9665], ["Zn", "2e", 0.5196, 0.25, 0.7391], ["Sb", "2e", 0.6732, 0.25, 0.3034], ["P", "2e", 0.8245, 0.25, 0.8259]], "relaxed_in": "r²SCAN+rVV10", "starting_structure": "a calculated one from the Alexandria database", "slab": {"atoms": 30, "thickness_A": 28.4, "surface_cell": {"a": 4.58, "b": 7.73, "gamma": 90.0}}}, "values": {"surface_energy_J_per_m2": 0.58, "ionisation_energy_eV": 2.34, "electron_affinity_eV": 1.71, "ionisation_energy_hse06_eV": 2.43, "electron_affinity_hse06_eV": 1.47, "gap_at_face_eV": 0.63, "tensile_surface_stress_averaged_over_directions_N_per_m": 0.2, "outer_atoms_move_out_from_slab_middle_A": {"Ba": -0.16}}, "ground_state": {"method": "r²SCAN+rVV10", "program": "dft", "energy_above_hull_meV_per_atom": 8, "magnetic_order": "none"}, "run_times": {"this_property": ["The learned potential PET-OMat, first guess at the structure, which DFT may not use (10 atoms): 8 s on 4 vCPUs (AMD EPYC).", "The learned potential PET-OMat, screening and relaxations of candidate slabs, 3 runs (at most 128 atoms): from 23 s (1 face) to 2.4 min (14 faces) on 16 vCPUs (Intel Xeon), summing to 3.6 min.", "r²SCAN+rVV10 relaxation in a fixed cell, 6 runs (15 k-points, cell with vacuum): from 17 s (20 atoms, 4 steps) to 34 s (30 atoms, 6 steps) on 16 vCPUs (AMD EPYC), summing to 2.4 min.", "r²SCAN+rVV10 single point, 6 runs (cell with vacuum): from 11 s (20 atoms, 21 k-points) to 40 s (30 atoms, 21 k-points) on 16 vCPUs, summing to 2.0 min.", "r²SCAN+rVV10 single point, 6 runs: from 14 s (10 atoms, 105 k-points) to 25 s (20 atoms, 8 k-points, cell with vacuum) on 4 vCPUs (AMD EPYC), summing to 1.9 min.", "r²SCAN+rVV10 single point with band energies, 3 runs (30 atoms, cell with vacuum): from 32 s (28 k-points, bands at 22 k-points) to 42 s (21 k-points, bands at 18 k-points) on 16 vCPUs (AMD EPYC), summing to 1.8 min.", "r²SCAN+rVV10 single point with band energies, 2 runs (10 atoms, bands at 1 k-point): 12 s (50 k-points) and 14 s (70 k-points) on 4 vCPUs (AMD EPYC).", "HSE06 single point with band energies (10 atoms, 50 k-points, bands at 1 k-point): 21 s on 16 vCPUs (AMD EPYC).", "HSE06 single point, 3 runs (20 atoms, cell with vacuum): from 46 s to 73 s (both of those: 8 k-points) on 16 vCPUs (AMD EPYC), summing to 2.8 min.", "Together these used 3.6 vCPU-hours.", "These runs were for 3 cuts of its faces together."]}}